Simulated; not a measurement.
{"formula": "Au2ZnSn", "space_group": "Pmmn", "property": "Mössbauer parameters", "of": {"nucleus": "197Au"}, "method": {"name": "r²SCAN", "program": "dft", "known_error": "Those of linear gold(I) were 11 to 38% too small, and those of square-planar gold(III) up to 1.9 mm/s off, most of all where the measured one is near zero."}, "notes": ["Spin–orbit coupling is left out, which can move the gradients at and beside Au and Sn. In our tests it moved some heavy elements' by next to nothing, and Bi's in Bi₂Se₃ by over half.", "Where the asymmetry is near 1, the signs and Vzz's axis say little.", "The line was fitted to shifts from −1.47 to +2.45 mm/s, so one outside that range may be further off."], "values": {"sites": {"Au": {"isomer_shift_mm_per_s": null, "quadrupole_splitting_mm_per_s": 2.15, "Vzz_1e21_V_per_m2": 17.7, "asymmetry": 0.98}}}, "structure": {"origin_choice": 2, "cell": {"a": 4.376, "b": 5.677, "c": 6.485}, "sites": [["Au", "4e", 0.25, 0.5054, 0.2217], ["Zn", "2a", 0.25, 0.25, 0.8772], ["Sn", "2b", 0.25, 0.75, 0.6177]], "relaxed_in": "r²SCAN", "starting_structure": "a calculated one from the Alexandria database"}, "ground_state": {"method": "r²SCAN", "program": "dft", "energy_above_hull_meV_per_atom": 43, "magnetic_order": "none"}, "notes_on_the_results": {"notes": ["The parameters are for atoms at rest. Velocities are for the γ ray of 77.3 keV. The splitting has the sign of eQVzz, for the ground level's tabulated quadrupole moment Q of +547 mb (Stone, IAEA, INDC(NDS)-0833, 2021).", "At Au the isomer shift comes out as +2.74 mm/s.", "At Au the asymmetry is so near 1 that the quadrupole splitting and Vzz have no sign.", "By Löwdin's projections in the DFT code, Au's d orbitals hold 9.71 electrons, and dxy + dx²−y² − (dxz + dyz)/2 − dz² is −0.03, with z along the axis of Vzz. These counts move charge from anions to cations, so they compare only between sites with like neighbours, and to about 0.03 electron. A positive imbalance makes Vzz more positive, but uneven p orbitals, which aren't counted, often outweigh it.", "The isomer shift is against a source in Pt, from the density at the nucleus by a straight line that is fitted to the measured shifts of 12 sites. It misses those by nearly a fifth of their range, so the shift isn't given as a value."]}, "run_times": {"this_property": ["r²SCAN single point with electric field gradients (8 atoms, 2,340 k-points): 2.9 min on 4 vCPUs (Intel Xeon).", "r²SCAN single point with electric field gradients on a coarser k-mesh as a check (8 atoms, 1,120 k-points): 61 s on 4 vCPUs (Intel Xeon).", "r²SCAN single point (8 atoms, 540 k-points): 26 s on 4 vCPUs (AMD EPYC).", "Together these used 17 vCPU-minutes."]}}